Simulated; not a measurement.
{"formula": "Cu2SiS3", "space_group": "Cmc2_1", "property": "point defect", "of": {"defect": "Al on Si's site"}, "method": {"name": "HSE06 supercell at one k-point, with the atoms relaxed from where r²SCAN left them after a search in PBEsol, and corrected for its size, with r²SCAN's changes of energy in a larger supercell of 144 atoms", "program": "VASP 6.6.1, with our DFT code for the band gap and the permittivities, and pydefect 0.10.1 for the correction", "known_error": "Only two deep acceptors' levels were checked, which were 0.06 and 0.13 eV deeper than measured; those tests had no larger supercell and no relaxation in the hybrid."}, "notes": ["Charges from +1 to −1 were calculated, in a supercell of 72 atoms whose images lie 10.9 Å apart. There, at one mean-value k-point, away from Γ, VASP relaxed eleven defect structures with PBEsol, and then, with r²SCAN, the best at each charge that the defect held. A relaxation stops, often at its first step in the second functional, once it is predicted to gain under 4 meV more in the first or 8 meV in the second, and that gain is counted. One that runs out of steps may have up to 50 meV left. The size correction (after Kumagai and Oba) uses a static permittivity of 9.0 to 10.6 by axis.", "Only the nearest neighbours are listed, so longer bonds may be left out.", "The remaining notes are on the crystal's structure and ground state.", "r²SCAN puts Cu's and Ag's filled d levels too high, so such a compound's gap is typically 0.6 to 1.1 eV too narrow, and can close."], "caution": "Some of these results are doubtful; see the notes after them.", "values": {"host_band_gap_eV": 2.46, "stable_charges": [0, -1], "transition_levels": [{"charges": "0/-1", "above_valence_band_eV": null, "below_conduction_band_eV": null}]}, "structure": {"cell": {"a": 10.912, "b": 6.351, "c": 6.043}, "sites": [["Cu", "8b", 0.1614, 0.1638, 0], ["Si", "4a", 0, 0.3309, 0.471], ["S", "4a", 0, 0.3448, 0.8429], ["S", "8b", 0.1616, 0.177, 0.375]], "relaxed_in": "r²SCAN", "starting_structure": "a calculated one from the Materials Project"}, "ground_state": {"method": "r²SCAN", "program": "our DFT code", "energy_above_hull_meV_per_atom": 8, "magnetic_order": "none"}, "notes_on_the_results": {"notes": ["VASP then relaxed the perfect cell and two of the defect's structures in HSE06, on the same lattice. The perfect cell's atoms moved by up to 0.03 Å, which gained 0.13 eV, and the defect's structures were given the same moves beforehand. The valence-band top is the perfect cell's highest level, moved by r²SCAN's step from its k-point to the true top. The gap of 2.46 eV is HSE06's by our DFT code on r²SCAN's structure, plus the 0.07 eV by which relaxing widened it at the cell's k-point.", "A carrier is widely spread in the hybrid. In so small a cell its exchange with itself and the size correction then make its level too deep, so that isn't settled. In our tests such acceptors came out 0.15 to 0.35 eV deeper than measured.", "With r²SCAN, VASP also relaxed the states that are stable or nearly so in a larger supercell, of 144 atoms whose images lie 14.0 Å apart, and corrected them likewise. That changed their energies by +0.07 eV at 0 and −0.02 eV at −1. HSE06 wasn't run in that cell, and its energies at those charges are given the same changes.", "As the Fermi level rises through the gap, the defect's charge goes from 0 to −1. (0/−1) isn't settled, and came out 0.15 eV above the valence-band top and 2.31 eV below the conduction-band bottom. No positive state was found to be stable in the gap.", "Counting from the valence-band top, the study from r²SCAN's energies, in HSE06's gap of 2.39 eV on r²SCAN's structure, has (0/−1) shallow, about 0.12 eV from the valence-band top by a hydrogen-like model.", "At a charge of −1, it has 4 S at 2.17 to 2.33 Å, where Si had 4 S at 2.08 to 2.24 Å. At a charge of 0, with one unpaired electron and 50% of the atoms' spin on six Cu and two S, it has 4 S at 2.19 to 2.32 Å, where Si had 4 S at 2.08 to 2.24 Å.", "The defect's own relaxation in HSE06 gained 0.01 eV at 0 and 0.01 eV at −1. At a charge of 0 a carrier has a wide orbital, which in so small a cell gains up to 0.10 eV too much by exchange with itself, so it may be bound that much less.", "The following capture's numbers are only for information, and aren't settled, since its level isn't. At a charge of 0 the defect can capture an electron from the conduction-band bottom, which frees 2.31 eV. The atoms then move, by 0.6 amu^½ Å in mass-weighted distance, and give 0.06 eV to phonons, so the emission peaks at 2.24 eV. Of that relaxation, 0.04 eV is the correction for the cell's size, mostly for the ions' polarisation beyond it. The motion and its forces are only those within the cell. They relax too little within the cell for the phonons' energy to be told from noise, but by a classical estimate the band is 0.14 eV wide at half its height at 300 K. As it came, that energy is 45 meV, for a Huang–Rhys factor of 1.4, which is only for information. The two states' parabolas cross 19.8 eV up, which is the classical barrier to capture without light. Any error in HSE06's gap passes into these energies.", "HSE06 often makes so wide a gap too narrow, by a few tenths of an eV or, in the widest, by over 2 eV, so levels may lie further from one edge or both than is given, and one just inside the true gap may be missed.", "Another form of this crystal is 2 meV per atom lower, so this one may be unstable to a distortion that this supercell can't hold."]}, "run_times": {"this_property": ["Our DFT code, r²SCAN single point (12 atoms, 48 k-points): 7 s on 4 vCPUs (AMD EPYC).", "Our DFT code, HSE06 single point with band energies (12 atoms, 60 k-points, bands at 7 k-points): 1.8 min on 16 vCPUs (AMD EPYC).", "Our DFT code, r²SCAN single point with band energies (12 atoms, 90 k-points, bands at 4 k-points): 15 s on 4 vCPUs (AMD EPYC).", "Our DFT code, r²SCAN DFPT Γ-point phonons, permittivity and Born charges with their ground state (12 atoms, 72 k-points, further k-points of its own for the field's response): 42 s on 16 vCPUs (AMD EPYC).", "pydefect, finite-size charge corrections, 14 runs: 2 to 3 s each on 4 vCPUs (AMD EPYC), summing to 33 s.", "Its runs, timed or not, include those on the perfect crystal, and the semilocal search for the defect's structures."]}}